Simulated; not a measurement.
{"material": "amorphous Ta₀.₈La₀.₂O₂.₃ on InAs", "family": "amorphous insulators on silicon, germanium and other cubic channels", "design": {"channel": "InAs", "host": "Ta", "guest": "La", "share": 0.2, "nitrogen": 0}, "what": "one cell of amorphous Ta₀.₈La₀.₂O₂.₃", "formula": "La6Ta24O69", "method": "Quenched from the melt with the learned potential PET-MAD, which also gave the vibrations, and relaxed with its cell in r²SCAN (our DFT code). The gap with vibrations is from one snapshot, so its difference from the gap at rest is noisy. A gap is at Γ. It passes over one filled level for every 20 anions, and up to as many empty ones that are spread over fewer than ten atoms. The optical permittivity is from r²SCAN in VASP.", "check_against_measurements": {"summary": "This method failed its check, against internal photoemission from one group on 12 channels and photoemission from seven groups on silicon. Between channels, a change in the insulator's conduction edge over the channel's valence edge was 0.68 eV off (root mean square), where 0.5 was allowed and predicting no change gives 0.70. A change of insulator was 0.69 eV off for electrons, against 0.64, and 0.87 for holes, against 0.92. Without silica, both were about twice as far off as predicting no change. Against internal photoemission, the conduction edges of insulators other than silica lay 0.5 eV too low on silicon, on average, and 0.5 eV too high on germanium. Barriers for holes were 0.7 eV too high on average, and Al₂O₃'s and HfO₂'s on silicon 0.9 to 2.3 eV too high. Nine of the alloy channels weren't compared, SiGe among them. The channel's gap, which the barrier for electrons subtracts, is unchecked, as are the density, the permittivity and the bonds.", "properties": {}}, "caveats": ["By our own rule, a cell is partly crystallised if its cations' strongest Bragg peak is over half a perfect crystal's. Glassy ones have 0.15 to 0.4 of it, and some lie between.", "The hybrid's gaps of these glasses can miss those of real films by about 2 eV either way. Silica's is 9.9 eV against a measured 8.9 (Afanas'ev and Stesmans, 2000)."], "quench_ps": 14.1, "partly_crystallised": false, "density_g_cm3": 6.784, "optical_permittivity_zz": 3.8, "gap_ev": {"r2scan": 4.102, "hse06": 5.153, "dielectric_dependent_pbe0": 6.04, "dielectric_dependent_pbe0_with_vibrations": 5.913}, "cations": {"La": {"anions_around": 8.0, "median_bond_angstrom": 2.554}, "Ta": {"anions_around": 5.583, "median_bond_angstrom": 1.943}}, "largest_force_left_ev_angstrom": 0.058, "structure_from_learned_potential": {"lattice_angstrom": [[11.572, 0.0, 0.0], [0.0, 11.572, 0.0], [0.0, 0.0, 11.572]], "sites_fractional": [["O", 0.082, 0.8604, 0.3277], ["Ta", 0.3364, 0.9765, 0.2887], ["O", 0.7971, 0.5468, 0.4594], ["O", 0.8304, 0.9667, 0.9371], ["Ta", 0.4333, 0.5794, 0.0378], ["O", 0.7826, 0.7447, 0.1468], ["O", 0.4081, 0.1885, 0.0847], ["Ta", 0.7772, 0.648, 0.7643], ["O", 0.2862, 0.1049, 0.3753], ["O", 0.6146, 0.5888, 0.0457], ["Ta", 0.9169, 0.6589, 0.4663], ["O", 0.1948, 0.4229, 0.5668], ["O", 0.831, 0.5003, 0.8285], ["O", 0.9038, 0.7056, 0.8671], ["O", 0.798, 0.4502, 0.2533], ["Ta", 0.9472, 0.0846, 0.6426], ["Ta", 0.2167, 0.5754, 0.5852], ["Ta", 0.4589, 0.301, 0.2005], ["O", 0.6233, 0.5984, 0.7472], ["Ta", 0.7467, 0.2923, 0.1737], ["O", 0.7904, 0.0933, 0.7374], ["O", 0.059, 0.851, 0.8962], ["O", 0.0234, 0.1073, 0.315], ["La", 0.1104, 0.6364, 0.9119], ["O", 0.3203, 0.821, 0.3168], ["O", 0.4502, 0.4178, 0.0765], ["O", 0.8878, 0.5447, 0.0726], ["O", 0.6197, 0.1175, 0.5239], ["O", 0.7931, 0.2097, 0.3199], ["O", 0.5286, 0.9951, 0.7157], ["O", 0.3143, 0.3363, 0.2501], ["O", 0.6052, 0.3821, 0.2558], ["La", 0.6831, 0.9202, 0.607], ["O", 0.6551, 0.9628, 0.1036], ["O", 0.3702, 0.8152, 0.7564], ["O", 0.2107, 0.2514, 0.8695], ["O", 0.9629, 0.6122, 0.3094], ["O", 0.0479, 0.0121, 0.5271], ["O", 0.4918, 0.208, 0.3395], ["O", 0.6519, 0.6145, 0.2834], ["Ta", 0.9758, 0.9552, 0.3897], ["Ta", 0.7367, 0.5854, 0.1438], ["La", 0.1733, 0.2497, 0.4681], ["O", 0.4593, 0.6665, 0.8968], ["O", 0.067, 0.6354, 0.5139], ["O", 0.1176, 0.4971, 0.1721], ["Ta", 0.8885, 0.4174, 0.9521], ["O", 0.8323, 0.0358, 0.5027], ["Ta", 0.9814, 0.455, 0.2463], ["Ta", 0.732, 0.8831, 0.2178], ["O", 0.047, 0.435, 0.9415], ["O", 0.2362, 0.9849, 0.1572], ["O", 0.8707, 0.2642, 0.8906], ["O", 0.8552, 0.9749, 0.2644], ["O", 0.0335, 0.3744, 0.3677], ["O", 0.2252, 0.0018, 0.9085], ["O", 0.8816, 0.8145, 0.4381], ["Ta", 0.4758, 0.6788, 0.7304], ["La", 0.2225, 0.3538, 0.0473], ["O", 0.8889, 0.2301, 0.5741], ["O", 0.7382, 0.8091, 0.7826], ["O", 0.3618, 0.2208, 0.5553], ["La", 0.1861, 0.6798, 0.2716], ["O", 0.4509, 0.9833, 0.9487], ["O", 0.3984, 0.6504, 0.1741], ["O", 0.9106, 0.912, 0.6775], ["O", 0.1558, 0.6282, 0.7277], ["Ta", 0.1656, 0.1242, 0.7957], ["O", 0.4675, 0.9977, 0.1995], ["O", 0.6427, 0.8555, 0.3436], ["O", 0.4413, 0.9666, 0.4412], ["O", 0.6321, 0.1313, 0.9307], ["O", 0.5367, 0.5354, 0.4615], ["O", 0.0919, 0.1817, 0.6559], ["Ta", 0.6628, 0.4776, 0.3927], ["O", 0.738, 0.3862, 0.0415], ["Ta", 0.4553, 0.1281, 0.4716], ["O", 0.6867, 0.3405, 0.4861], ["Ta", 0.5289, 0.0713, 0.0619], ["O", 0.2883, 0.6353, 0.4464], ["O", 0.3746, 0.5818, 0.6606], ["O", 0.2928, 0.0631, 0.7103], ["O", 0.5433, 0.7645, 0.6032], ["O", 0.9302, 0.3154, 0.1525], ["Ta", 0.397, 0.9669, 0.7935], ["Ta", 0.7866, 0.1223, 0.8997], ["Ta", 0.9786, 0.1359, 0.1593], ["Ta", 0.909, 0.87, 0.8339], ["O", 0.2819, 0.5428, 0.9851], ["La", 0.4806, 0.7213, 0.4016], ["O", 0.1068, 0.1914, 0.0928], ["O", 0.6127, 0.1995, 0.1453], ["O", 0.8229, 0.1517, 0.0823], ["O", 0.0057, 0.0613, 0.8083], ["O", 0.8505, 0.6675, 0.6271], ["Ta", 0.1466, 0.9237, 0.034], ["O", 0.1719, 0.7705, 0.0741], ["Ta", 0.7608, 0.1961, 0.4773], ["O", 0.007, 0.987, 0.0881]]}, "structure_after_r2scan": {"lattice_angstrom": [[11.499, 0.064, 0.105], [0.064, 11.986, -0.011], [0.105, -0.011, 11.153]], "sites_fractional": [["O", 0.0783, 0.8544, 0.3209], ["Ta", 0.3311, 0.9777, 0.2966], ["O", 0.7895, 0.5565, 0.4719], ["O", 0.8192, 0.9674, 0.9382], ["Ta", 0.4347, 0.5759, 0.0388], ["O", 0.7755, 0.752, 0.1378], ["O", 0.405, 0.1999, 0.0868], ["Ta", 0.7822, 0.6339, 0.7661], ["O", 0.2832, 0.1065, 0.3842], ["O", 0.6221, 0.5793, 0.0483], ["Ta", 0.9162, 0.6598, 0.466], ["O", 0.1943, 0.4337, 0.5705], ["O", 0.8358, 0.49, 0.8235], ["O", 0.8839, 0.6971, 0.889], ["O", 0.7933, 0.4513, 0.2521], ["Ta", 0.9484, 0.0803, 0.6422], ["Ta", 0.2158, 0.5809, 0.588], ["Ta", 0.456, 0.305, 0.209], ["O", 0.6292, 0.5901, 0.7328], ["Ta", 0.7416, 0.3001, 0.1703], ["O", 0.7938, 0.098, 0.7368], ["O", 0.0376, 0.8487, 0.9041], ["O", 0.022, 0.0958, 0.3252], ["La", 0.0979, 0.6356, 0.9264], ["O", 0.3232, 0.8244, 0.3187], ["O", 0.447, 0.4195, 0.0793], ["O", 0.8875, 0.5355, 0.0684], ["O", 0.622, 0.1212, 0.52], ["O", 0.8123, 0.2111, 0.3106], ["O", 0.5327, 0.988, 0.7087], ["O", 0.3102, 0.3426, 0.2653], ["O", 0.6023, 0.3828, 0.2611], ["La", 0.6831, 0.9151, 0.5897], ["O", 0.6489, 0.9736, 0.1056], ["O", 0.3809, 0.8097, 0.7633], ["O", 0.2135, 0.2345, 0.8681], ["O", 0.9436, 0.6121, 0.2984], ["O", 0.0456, 0.9848, 0.5381], ["O", 0.4856, 0.2121, 0.3479], ["O", 0.6533, 0.6141, 0.2894], ["Ta", 0.9746, 0.9485, 0.3919], ["Ta", 0.7433, 0.596, 0.1458], ["La", 0.1851, 0.2712, 0.4543], ["O", 0.4744, 0.6643, 0.9007], ["O", 0.0748, 0.6369, 0.4919], ["O", 0.117, 0.5086, 0.1628], ["Ta", 0.8957, 0.4026, 0.9466], ["O", 0.8344, 0.036, 0.4977], ["Ta", 0.9785, 0.4612, 0.2342], ["Ta", 0.7281, 0.8871, 0.214], ["O", 0.054, 0.4304, 0.934], ["O", 0.2328, 0.9797, 0.157], ["O", 0.8829, 0.2581, 0.8806], ["O", 0.8548, 0.9665, 0.2612], ["O", 0.0282, 0.3799, 0.3589], ["O", 0.2239, 0.9884, 0.8982], ["O", 0.8764, 0.8102, 0.4456], ["Ta", 0.4835, 0.6756, 0.7276], ["La", 0.2293, 0.3548, 0.0371], ["O", 0.8934, 0.2223, 0.5714], ["O", 0.7315, 0.7923, 0.7751], ["O", 0.3604, 0.2255, 0.5679], ["La", 0.1869, 0.6847, 0.2757], ["O", 0.4501, 0.9966, 0.9478], ["O", 0.4001, 0.6467, 0.1801], ["O", 0.8961, 0.9148, 0.6874], ["O", 0.1453, 0.6354, 0.7299], ["Ta", 0.1711, 0.1172, 0.7804], ["O", 0.46, 0.0104, 0.2033], ["O", 0.6429, 0.8578, 0.3488], ["O", 0.4384, 0.9729, 0.4485], ["O", 0.6329, 0.1392, 0.9297], ["O", 0.5326, 0.5304, 0.4674], ["O", 0.0998, 0.1711, 0.6368], ["Ta", 0.6647, 0.4772, 0.4015], ["O", 0.7347, 0.3723, 0.0258], ["Ta", 0.4514, 0.1288, 0.4825], ["O", 0.6985, 0.3393, 0.486], ["Ta", 0.526, 0.0829, 0.0631], ["O", 0.2957, 0.6376, 0.4472], ["O", 0.3721, 0.5852, 0.6694], ["O", 0.2993, 0.0466, 0.6952], ["O", 0.5451, 0.7596, 0.5944], ["O", 0.9268, 0.3259, 0.1352], ["Ta", 0.3995, 0.9592, 0.7907], ["Ta", 0.7899, 0.1244, 0.9047], ["Ta", 0.9797, 0.1502, 0.1719], ["Ta", 0.8852, 0.8571, 0.8411], ["O", 0.2849, 0.5466, 0.9804], ["La", 0.482, 0.7146, 0.3934], ["O", 0.1152, 0.2158, 0.1338], ["O", 0.61, 0.2042, 0.1522], ["O", 0.8253, 0.1571, 0.0825], ["O", 0.013, 0.0653, 0.8061], ["O", 0.8834, 0.657, 0.6399], ["Ta", 0.1413, 0.9243, 0.0303], ["O", 0.1659, 0.7739, 0.0742], ["Ta", 0.7656, 0.1957, 0.4735], ["O", 0.0144, 0.0185, 0.0797]]}, "run_times": ["r²SCAN and HSE06 on the channel's crystal in our DFT code (8 atoms): 52 s on 16 vCPUs (AMD EPYC).", "melt, quench and vibrations of the glass with PET-MAD, 6 runs (99 atoms): 1,501 to 2,446 s each on 4 vCPUs (AMD EPYC).", "r²SCAN relaxation of the glass in our DFT code, 6 runs (99 atoms): 170 to 598 s each on 16 vCPUs (AMD EPYC, Intel Xeon).", "levels of the glass in our DFT code, once with HSE06 and twice with dielectric-dependent PBE0, 6 runs (99 atoms): 294 to 474 s each on 16 vCPUs (AMD EPYC, Intel Xeon).", "melt and quench of the insulator on the channel with PET-MAD, 10 runs (245 atoms): 553 to 1,244 s each on 16 vCPUs (AMD EPYC, Intel Xeon).", "r²SCAN relaxation of the stack in our DFT code, 10 runs (245 atoms): 449 to 1,393 s each on 16 vCPUs (AMD EPYC, Intel Xeon)."]}